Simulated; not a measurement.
{"formula": "CuAl2Cr3S8", "space_group": "R3m", "property": "relaxed structure and formation energy", "method": {"name": "r²SCAN", "program": "dft", "known_error": "On compounds other than oxides and halides in our tests, it missed measured formation enthalpies by 0.06 eV per atom and volumes by 1.6% on average. Its competing phases and elements may have used any of our builds. Put on one zero, their energies agreed within 0.13 meV per atom in nine of ten, but about one magnetic run in fifty ended in another state."}, "notes": ["A learned potential took the relaxation's first steps, and DFT finished it. No distortion of lower symmetry was looked for, except any that an order of spins or orbitals brings, so the crystal may be unstable against one.", "The hull is built from a list of measured and predicted phases of these elements, in the same method. Most of those were relaxed by a learned potential and then loosely by DFT, which in a few left the potential's cell as it was.", "In our tests the cohesive energies of 22 transition metals missed by 0.4 eV per atom on average, and a compound carries its elements' errors in proportion.", "A label such as Al1 counts that element's sites, in the structure's order.", "Our list of phases has no other structure of this formula, so none was compared.", "The relaxed crystal is itself among the listed phases, one from the Materials Project.", "Its gap is called direct or indirect in the zone of the magnetic cell, which is twice as large as the crystal's primitive cell and folds its bands.", "r²SCAN can choose the wrong magnetic order, or give one to a crystal that really has none."], "caution": "Some of these results are doubtful; see the notes after them.", "values": {"formation_energy_eV_per_atom": -1.099, "energy_above_hull_meV_per_atom": 0, "cohesive_energy_eV_per_atom": 4.33, "band_gap_eV": 1.31, "gap_is_direct": true, "least_direct_gap_eV": 1.31, "density_g_per_cm3": 3.59, "volume_Å3_per_atom": 17.52, "magnetic_order": "antiferromagnetic", "kind_of_order_is_decided_in_this_method": true, "net_moment_μB_per_formula_unit": 0.0, "dimensions_of_bonding": 3, "is_polar": true, "nearest_neighbours_Å": {"Al–S": 2.27, "Cu–S": 2.28, "Cr–S": 2.37}, "neighbours": {"Cu": "4 S (1 at 2.28 and 3 at 2.29 Å) [CuS₄ tetrahedron]", "Al1": "4 S (1 at 2.27 and 3 at 2.28 Å) [AlS₄ tetrahedron]", "Al2": "6 S (3 at 2.35 and 3 at 2.47 Å) [AlS₆ octahedron, angles 83 to 94°]", "Cr": "6 S (3 at 2.37 and 3 at 2.45 Å) [CrS₆ octahedron, angles 84 to 94°]", "S1": "1 Al at 2.27 Å and 3 Cr at 2.45 Å", "S2": "1 Cu at 2.28 Å and 3 Cr at 2.37 Å", "S3": "1 Cu at 2.29 Å, 1 Al at 2.35 Å and 2 Cr at 2.37 Å", "S4": "2 Al at 2.28 and 2.47 Å and 2 Cr at 2.45 Å"}, "shortest_distances_of_other_pairs_Å": {"Al–Cr": 3.37, "Cr–Cr": 3.42}, "lowest_mixture_of_other_formulas": [{"formula": "CuAlCr4S8", "space_group": "F-43m", "share_of_atoms": 0.75, "formation_energy_eV_per_atom": -1.068, "structure_is_from": "the Materials Project"}, {"formula": "CuAl5S8", "space_group": "F-43m", "share_of_atoms": 0.25, "formation_energy_eV_per_atom": -1.177, "structure_is_from": "the Materials Project"}], "energy_above_that_mixture_meV_per_atom": -4}, "structure": {"cell": {"a": 7.019, "c": 17.247}, "sites": [["Cu", "3a", 0, 0, 0], ["Al", "3a", 0, 0, 0.2509], ["Al", "3a", 0, 0, 0.6333], ["Cr", "9b", 0.1707, 0.8293, 0.4584], ["S", "3a", 0, 0, 0.3826], ["S", "3a", 0, 0, 0.8678], ["S", "9b", 0.1571, 0.8429, 0.713], ["S", "9b", 0.1775, 0.8225, 0.2082]], "relaxed_in": "r²SCAN", "before_relaxation": {"source": "a calculated one from the Materials Project", "space_group": "R3m", "cell": {"a": 7.055, "c": 17.264}, "sites": [["Cu", "3a", 0, 0, 0], ["Al", "3a", 0, 0, 0.2502], ["Al", "3a", 0, 0, 0.63], ["Cr", "9b", 0.1717, 0.8283, 0.457], ["S", "3a", 0, 0, 0.383], ["S", "3a", 0, 0, 0.8664], ["S", "9b", 0.1561, 0.8439, 0.7113], ["S", "9b", 0.1776, 0.8224, 0.2056]]}}, "notes_on_the_results": {"notes": ["Through its 4 S, Cu shares corners with 3 Al and 9 Cr. Through its 4 S, Al1 shares corners with 3 Al (Al–S–Al 121°) and 9 Cr. Through its 6 S, Al2 shares edges with 6 Cr, and corners with 3 Cu and 3 Al (Al–S–Al 121°). Through its 6 S, Cr shares edges with 2 Al and 4 Cr, and corners with 3 Cu and 3 Al.", "The formation energy is relative to fcc Cu, fcc Al, antiferromagnetic bcc Cr and orthorhombic S₈.", "Without a U, the gap in r²SCAN of a compound with moments on an open d shell can be several times too narrow."]}, "run_times": {"relaxation_and_ground_state": ["The learned potential PET-OMat, first guess at the structure, which DFT may not use (14 atoms): 7 s on 4 vCPUs (Intel Xeon).", "r²SCAN single point, 5 runs: from 9 s (14 atoms, 4×4×4 k-mesh, light settings) to 28 s (28 atoms, 32 k-points, spin-polarised, light settings) on 4 vCPUs, summing to 85 s.", "r²SCAN single point, 9 runs (spin-polarised): from 10 s (14 atoms, 6×6×6 k-mesh) to 50 s (28 atoms, 108 k-points) on 16 vCPUs (AMD EPYC), summing to 2.5 min.", "r²SCAN relaxation, 3 runs (spin-polarised): from 13 s (14 atoms, 108 k-points, 6 steps) to 27 s (28 atoms, 24 k-points, 5 steps) on 16 vCPUs (AMD EPYC), summing to 59 s.", "r²SCAN single point with band energies, 2 runs (28 atoms, 108 k-points, spin-polarised): 53 s (bands at 20 k-points) and 1.8 min (bands at 69 k-points) on 16 vCPUs (AMD EPYC).", "Together these used 1.8 vCPU-hours."]}}